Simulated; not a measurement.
{"formula": "PbO", "space_group": "P4/nmm", "property": "core-level binding energy in X-ray photoemission", "of": {"line": "Pb 4f7/2"}, "method": {"name": "HSE06 without the valence electrons' spin–orbit coupling, with a core electron taken out of one atom in a supercell of 32 atoms, and the valence electrons relaxed (ΔSCF)", "program": "dft", "known_error": "In our tests without moments, this calculation in HSE06 put 15 measured lines of elements past Ti too low by 0.4 to 2.8 eV, so only differences between one element's crystals should be set against measurements."}, "notes": ["The hole leaves the supercell charged. The DFT code adds 0.40 eV for its periodic images, with the electrons' permittivity of 5.7 to 6.2 that it gives in r²SCAN.", "Counted from the valence band's top, an energy tells as much of that top as of the atom's charge, and a spectrum that is counted from the Fermi level would lie higher.", "The energies are the calculation's own, with no measured line to set their scale. In the supercell, the DFT code's search for a lower state of the electrons was off. Satellites, vibrations and surfaces are left out.", "The remaining notes are on the crystal's structure and ground state.", "The gap in r²SCAN+rVV10 is typically 20 to 30% too narrow, by our tests."], "values": {"binding_energy_from_the_valence_band_top_eV": 135.4, "counted_from": "the valence band's top"}, "structure": {"origin_choice": 2, "cell": {"a": 3.979, "c": 5.012}, "sites": [["Pb", "2c", 0.25, 0.25, 0.2363], ["O", "2a", 0.75, 0.25, 0]], "relaxed_in": "r²SCAN+rVV10", "starting_structure": "a measured one from the Crystallography Open Database"}, "ground_state": {"method": "r²SCAN+rVV10", "program": "dft", "energy_above_hull_meV_per_atom": 0, "magnetic_order": "none"}, "notes_on_the_results": {"notes": ["The same calculation in plain r²SCAN gives 136.86 eV. Part of that difference is the core's own, and alike in all of the element's crystals."]}, "run_times": {"this_property": ["HSE06 single point (4 atoms, 128 k-points): 9 s on 16 vCPUs (AMD EPYC).", "r²SCAN DFPT permittivity and Born charges with their ground state (4 atoms, 200 k-points, further k-points of its own for the field's response): 37 s on 4 vCPUs (Intel Xeon).", "pydefect, image-charge correction: 1 s on 4 vCPUs (Intel Xeon).", "HSE06 ΔSCF core-level binding energy from a ground state and a spin-polarised core-hole run (32 atoms, 16 k-points): 8.2 min on 16 vCPUs (AMD EPYC).", "r²SCAN+rVV10 single point (4 atoms, 128 k-points): 10 s on 4 vCPUs (Intel Xeon).", "r²SCAN single point (4 atoms, 128 k-points): 7 s on 4 vCPUs (Intel Xeon).", "r²SCAN ΔSCF core-level binding energy from a ground state and a spin-polarised core-hole run (32 atoms, 16 k-points): 27 s on 16 vCPUs (AMD EPYC).", "Together these used 2.4 vCPU-hours."]}}